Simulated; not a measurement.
{"series": "surface segregation, as the crystal changes (dopant: Te; face: (001)-2×1; cover: Cl)", "what_changes": "the crystal", "about": "These values are gathered from the members' own records, and the series may have further members that aren't given here. A pair of members is compared in the methods that have both. The methods disagree on it if two put it in opposite orders, each by more than any stated margin, and it's otherwise too close to tell if one is within that margin. Signs are counted likewise. A percentage is null where the mean size is within the margin. Agreement between methods doesn't show that they're right.", "quantities": [{"quantity": "the segregation energy from a deep layer to the lowest site in the second outermost layer of the atoms that it replaces, with any cover left in place, in eV", "methods_and_checks": ["Plane-wave PAW DFT on slabs in the DFT code, with no zero-point terms. The structures were relaxed with r²SCAN+rVV10, and any other method is a single point on those. This sort of step missed our check against measurements. Against 6 measured segregation enthalpies on Si(001) and Ge(001), r²SCAN+rVV10 was off by 0.29 eV on average (53% of their mean size), and too low in 4. On the same structures the error was 0.30 eV (53%) in HSE06-D3(BJ), 0.26 eV (47%) in rev-vdW-DF2, 0.28 eV (51%) in RPBE. Of 9 differences over 0.3 eV between those cases, r²SCAN+rVV10 had the right sign in 8, and was off by 0.39 eV (72%) on average. The references are all one laboratory's, from growth that may not have reached equilibrium, and no compound was checked. RPBE has no dispersion term, so can put a state that dispersion binds, as it does a large adsorbed molecule, far too high. The methods' agreement is therefore also counted without it. "], "members": [{"member": "Ge, in a cell of four dimers", "note": "Its own record lists a doubt. The program warned of one of its states in HSE06-D3(BJ).", "r²SCAN+rVV10": -1.25, "HSE06-D3(BJ)": -1.38, "rev-vdW-DF2": -1.14, "RPBE": -0.95}, {"member": "Si", "note": "Its own record lists a doubt. The program warned of one of its states in HSE06-D3(BJ).", "r²SCAN+rVV10": -0.47, "HSE06-D3(BJ)": -0.45, "rev-vdW-DF2": -0.41, "RPBE": -0.36}], "agreement": {"margin": 0.03, "all methods but RPBE": {"on_each_member's_sign": {"agree": 2, "disagree": 0}, "on_each_pair's_order": {"agree": 1, "disagree": 0}}, "all methods": {"on_each_member's_sign": {"agree": 2, "disagree": 0}, "on_each_pair's_order": {"agree": 1, "disagree": 0}}, "HSE06-D3(BJ) against r²SCAN+rVV10": {"on_each_member's_sign": {"agree": 2, "disagree": 0}, "on_each_pair's_order": {"agree": 1, "disagree": 0}, "mean_difference": -0.055, "mean_absolute_difference_as_percent_of_the_mean_size": 8.7, "mean_absolute_difference_in_changes_between_members_as_percent_of_their_mean_size": 19.2}, "rev-vdW-DF2 against r²SCAN+rVV10": {"on_each_member's_sign": {"agree": 2, "disagree": 0}, "on_each_pair's_order": {"agree": 1, "disagree": 0}, "mean_difference": 0.085, "mean_absolute_difference_as_percent_of_the_mean_size": 9.9, "mean_absolute_difference_in_changes_between_members_as_percent_of_their_mean_size": 6.4}, "RPBE against r²SCAN+rVV10": {"on_each_member's_sign": {"agree": 2, "disagree": 0}, "on_each_pair's_order": {"agree": 1, "disagree": 0}, "mean_difference": 0.205, "mean_absolute_difference_as_percent_of_the_mean_size": 23.8, "mean_absolute_difference_in_changes_between_members_as_percent_of_their_mean_size": 24.4}}}, {"quantity": "the segregation energy from a deep layer to a bare top site, whose covering atom goes to the gas as half a molecule, in eV", "methods_and_checks": ["Plane-wave PAW DFT on slabs in the DFT code, with no zero-point terms. The structures were relaxed with r²SCAN+rVV10, and any other method is a single point on those. This sort of step missed our check against measurements. Against 6 measured segregation enthalpies on Si(001) and Ge(001), r²SCAN+rVV10 was off by 0.29 eV on average (53% of their mean size), and too low in 4. On the same structures the error was 0.30 eV (53%) in HSE06-D3(BJ), 0.26 eV (47%) in rev-vdW-DF2, 0.28 eV (51%) in RPBE. Of 9 differences over 0.3 eV between those cases, r²SCAN+rVV10 had the right sign in 8, and was off by 0.39 eV (72%) on average. The references are all one laboratory's, from growth that may not have reached equilibrium, and no compound was checked. RPBE has no dispersion term, so can put a state that dispersion binds, as it does a large adsorbed molecule, far too high. The methods' agreement is therefore also counted without it. "], "members": [{"member": "Ge, in a cell of four dimers", "note": "Its own record lists a doubt. The program warned of one of its states in HSE06-D3(BJ).", "r²SCAN+rVV10": -0.33, "HSE06-D3(BJ)": -0.33, "rev-vdW-DF2": -0.24, "RPBE": -0.52}, {"member": "Si", "note": "Its own record lists a doubt. The program warned of one of its states in HSE06-D3(BJ).", "r²SCAN+rVV10": 0.02, "HSE06-D3(BJ)": 0.0, "rev-vdW-DF2": 0.01, "RPBE": -0.28}], "agreement": {"margin": 0.03, "all methods but RPBE": {"on_each_member's_sign": {"agree": 1, "disagree": 0, "too_close_to_tell": 1}, "on_each_pair's_order": {"agree": 1, "disagree": 0}}, "all methods": {"on_each_member's_sign": {"agree": 1, "disagree": 0, "too_close_to_tell": 1}, "on_each_pair's_order": {"agree": 1, "disagree": 0}}, "HSE06-D3(BJ) against r²SCAN+rVV10": {"on_each_member's_sign": {"agree": 1, "disagree": 0, "too_close_to_tell": 1}, "on_each_pair's_order": {"agree": 1, "disagree": 0}, "mean_difference": -0.01, "mean_absolute_difference_as_percent_of_the_mean_size": 5.7, "mean_absolute_difference_in_changes_between_members_as_percent_of_their_mean_size": 5.7}, "rev-vdW-DF2 against r²SCAN+rVV10": {"on_each_member's_sign": {"agree": 1, "disagree": 0, "too_close_to_tell": 1}, "on_each_pair's_order": {"agree": 1, "disagree": 0}, "mean_difference": 0.04, "mean_absolute_difference_as_percent_of_the_mean_size": 28.6, "mean_absolute_difference_in_changes_between_members_as_percent_of_their_mean_size": 28.6}, "RPBE against r²SCAN+rVV10": {"on_each_member's_sign": {"agree": 1, "disagree": 0, "too_close_to_tell": 1}, "on_each_pair's_order": {"agree": 1, "disagree": 0}, "mean_difference": -0.245, "mean_absolute_difference_as_percent_of_the_mean_size": 140.0, "mean_absolute_difference_in_changes_between_members_as_percent_of_their_mean_size": 31.4}}}]}